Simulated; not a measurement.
{"formula": "SrMgZn2Ga", "space_group": "I4mm", "property": "electric field gradients and quadrupole couplings", "method": {"name": "r²SCAN", "program": "dft", "known_error": "In our tests on 74 crystals, 83 quadrupole couplings of various elements lay typically 10% from the measured ones, and within 25% four times in five, though small ones can be far off."}, "notes": ["The gradients are for atoms at rest. Vzz is the tensor's principal value of largest size. A coupling is the size of eQVzz/h, for the isotope's tabulated quadrupole moment Q (Stone, IAEA, INDC(NDS)-0833, 2021)."], "caution": "Some of these results are doubtful; see the notes after them.", "values": {"sites": {"Sr": {"Vzz_1e21_V_per_m2": 1.39, "asymmetry": 0.0, "isotope": "87Sr", "quadrupole_coupling_size_MHz": 10.3, "highest_NQR_line_MHz": 1.71}, "Mg": {"Vzz_1e21_V_per_m2": -0.31, "asymmetry": 0.0, "isotope": "25Mg", "quadrupole_coupling_size_MHz": 1.47, "highest_NQR_line_MHz": 0.442}, "Zn": {"Vzz_1e21_V_per_m2": 3.32, "asymmetry": 0.3, "isotope": "67Zn", "quadrupole_coupling_size_MHz": 9.78, "highest_NQR_line_MHz": 2.88}, "Ga": {"Vzz_1e21_V_per_m2": 4.08, "asymmetry": 0.0, "Vzz_axis": "along c (towards a neighbouring Mg)", "isotope": "69Ga", "quadrupole_coupling_size_MHz": 16.9, "highest_NQR_line_MHz": 8.43}}}, "structure": {"cell": {"a": 4.476, "c": 11.07}, "sites": [["Sr", "2a", 0, 0, 0], ["Mg", "2a", 0, 0, 0.3728], ["Zn", "4b", 0, 0.5, 0.2334], ["Ga", "2a", 0, 0, 0.6208]], "relaxed_in": "r²SCAN", "starting_structure": "a calculated one from the Open Quantum Materials Database"}, "ground_state": {"method": "r²SCAN", "program": "dft", "energy_above_hull_meV_per_atom": 101, "magnetic_order": "none"}, "notes_on_the_results": {"notes": ["By Löwdin's projections, Ga's p orbital along the axis of Vzz holds 1.03 electrons, and the two across it 1.11 each on average. These counts move charge from anions to cations, so they compare only between sites with like neighbours, and to about 0.03 electron. In our tests an imbalance of under 0.2 electron followed the gradient poorly.", "At Sr, Mg and Zn, a coarser mesh of k-points may change the gradient by up to a quarter, or by 0.04 × 10²¹ V/m² where it is small."]}, "run_times": {"this_property": ["r²SCAN single point with electric field gradients, 2 runs (5 atoms): 16 s (1,600 k-points) and 29 s (3,888 k-points) on 4 vCPUs (AMD EPYC).", "r²SCAN single point (5 atoms, 864 k-points): 24 s on 4 vCPUs (Intel Xeon).", "Together these used 4.6 vCPU-minutes."]}}